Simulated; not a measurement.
{"formula": "SrCePuN3", "space_group": "P2_1/m", "property": "effective masses", "method": {"name": "r²SCAN without spin–orbit coupling or phonons, as the bare bands' conductivity masses, averaged over each edge's carriers at 300 K", "program": "The DFT code and BoltzTraP2 26.3.1"}, "notes": ["A carrier's mass is the harmonic mean over directions.", "The distance to the next band is the least at one k-point, among the states within 0.1 eV of the edge.", "A density-of-states mass is that of one band with both spins which would hold as many carriers.", "The moments are held in their order, which a real crystal may have lost at 300 K. Another order, even of nearly the same energy, can halve or double a heavy mass.", "In reality an actinide's 5f bands are much changed by spin–orbit coupling and by correlation, which are left out, so the figures for any edge that is made of them are only a rough guide.", "Coordinates of k are in the reciprocal axes of the conventional cell.", "The remaining notes are on the crystal's structure and ground state.", "r²SCAN leaves the 4f electron of trivalent Ce at the Fermi level, which can make an insulator a metal. A partly filled 4f shell has several states in r²SCAN, and a calculation can end in one that is up to 0.1 eV per atom above the lowest.", "A partly filled 5f shell has several states in r²SCAN, and a calculation can end in one that is up to 0.1 eV per atom above the lowest, with another gap and another ranking of the magnetic orders.", "r²SCAN puts the filled 5f levels of plutonium too high and the empty ones too low, so the real gap may be much wider than r²SCAN's.", "The ground state's two gaps alone don't show whether spin–orbit coupling has inverted the bands.", "r²SCAN can choose the wrong magnetic order, or give one to a crystal that really has none."], "caution": "Some of these results are doubtful; see the notes after them.", "structure": {"cell": {"a": 6.171, "b": 3.648, "c": 9.182, "beta": 101.3}, "sites": [["Sr", "2e", 0.1494, 0.25, 0.1912], ["Ce", "2e", 0.7402, 0.25, 0.4593], ["Pu", "2e", 0.3646, 0.25, 0.8521], ["N", "2e", 0.0508, 0.25, 0.6453], ["N", "2e", 0.5348, 0.25, 0.6435], ["N", "2e", 0.7211, 0.25, 0.0208]], "relaxed_in": "r²SCAN", "starting_structure": "a calculated one from the Alexandria database"}, "values": {"electron_mass_mₑ": 10, "electron_masses_by_direction_mₑ": {"along b": 6.2, "at 2° from the normal to the bc plane": 10, "at 2° from c": 32}, "electron_density_of_states_mass_mₑ": 9.0, "effective_density_of_conduction_states_at_300_K_per_cm3": 6.8e+20, "conduction_bottom_at": "near k = (0.5, 0.44, −0.5)", "distance_to_the_next_conduction_band_of_its_spin_eV": 0.0, "distance_to_the_conduction_bottom_of_the_other_spin_eV": 0.07, "hole_mass_mₑ": 6.2, "hole_masses_by_direction_mₑ": {"along b": 3.9, "at 4° from [101]": 5.4, "at 19° from [10−1]": 24}, "hole_density_of_states_mass_mₑ": 8.1, "effective_density_of_valence_states_at_300_K_per_cm3": 5.8e+20, "valence_top_at": "near k = (0.49, 0.45, 0.03)", "distance_to_the_next_valence_band_of_its_spin_eV": 0.0, "distance_to_the_valence_top_of_the_other_spin_eV": 1.38}, "ground_state": {"method": "r²SCAN", "program": "dft", "energy_above_hull_meV_per_atom": 83, "magnetic_order": "ferromagnetic"}, "notes_on_the_results": {"notes": ["HSE06 puts the conduction bottom at Γ, so the electrons' masses may differ from these.", "The gap of these bands, 0.14 eV, is well under HSE06's, 0.92, so their edges may be other states than the real ones, or have other shapes.", "The conduction band may be cerium's 4f, which r²SCAN misplaces.", "The remaining notes are on the crystal's structure and ground state.", "The ground state's moments on plutonium are the spins alone, without the orbital moments that spin–orbit coupling brings. The real moments on plutonium, and their order, may be quite different, or they may vanish."], "on_the_method": {"known_error": "We have no test on magnets or on bands as narrow as its electrons' and holes', whose masses depend strongly on the functional, and whose real carriers often hop as small polarons."}}, "run_times": {"this_property": ["r²SCAN single point with band energies, 6 runs (12 atoms, 240 k-points, spin-polarised): from 92 s (bands at 83 k-points) to 2.2 min (bands at 320 k-points) on 16 vCPUs (Intel Xeon), summing to 11 min.", "BoltzTraP2, band interpolation and Boltzmann transport (12 atoms, 19 bands, 453 irreducible k-points): 12 s on 4 vCPUs (Intel Xeon).", "Together these used 3.0 vCPU-hours."]}}